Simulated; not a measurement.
{"formula": "RbMnSn2I8", "space_group": "P-1", "property": "Bader charges", "method": {"name": "r²SCAN+U+rVV10 (U = 1.7 eV on Mn), with Bader's analysis of the density", "program": "our DFT code", "known_error": "In our tests on over 100 crystals, our DFT code's and VASP's mean charges of an element differed by 0.01 e in the median, and by about 0.3 e at most, in perchlorates, where our DFT code's match a calculation with all the electrons."}, "notes": ["Sites are numbered by element in the order of the structure's list, and are given only where an element's atoms differ by 0.05 e or more.", "A Bader charge is not an oxidation state: in a salt it's usually smaller, and in an alloy it also counts how the atoms share the space.", "Our own script averages the atoms' charges, and gives any maximum of the density on a bond between two like atoms of a non-metal or metalloid to those atoms.", "The values leave out spin–orbit coupling.", "The remaining notes are on the crystal's structure and ground state.", "In our tests on five chlorides and bromides, the gap in r²SCAN with a U was up to 1.5 eV too narrow.", "r²SCAN+U+rVV10 can choose the wrong magnetic order, or give one to a crystal that really has none."], "caution": "The crystal's structure or ground state is in some doubt; see the notes after the results.", "structure": {"cell": {"a": 7.384, "b": 14.559, "c": 9.29, "alpha": 87.58, "beta": 73.05, "gamma": 93.2}, "sites": [["Rb", "2i", 0.0066, 0.7477, 0.9926], ["Mn", "2i", 0.0014, 0.7498, 0.5008], ["Sn", "2i", 0.4528, 0.9601, 0.255], ["Sn", "2i", 0.465, 0.4554, 0.256], ["I", "2i", 0.179, 0.6158, 0.6292], ["I", "2i", 0.188, 0.1141, 0.627], ["I", "2i", 0.1962, 0.879, 0.6291], ["I", "2i", 0.2119, 0.363, 0.6336], ["I", "2i", 0.2363, 0.027, 0.0346], ["I", "2i", 0.2365, 0.5264, 0.0397], ["I", "2i", 0.3408, 0.7692, 0.2218], ["I", "2i", 0.3489, 0.2653, 0.2187]], "relaxed_in": "r²SCAN+U+rVV10 (U = 1.7 eV on Mn)", "starting_structure": "a calculated one from the Alexandria database"}, "values": {"mean_charges_e": {"Rb": 0.84, "Mn": 1.2, "Sn": 0.98, "I": -0.5}, "charges_of_unlike_sites_e": {"I1": -0.54, "I2": -0.41, "I3": -0.47, "I4": -0.5, "I5": -0.5, "I6": -0.5, "I7": -0.54, "I8": -0.55}, "mean_basin_volumes_Å3": {"Rb": 30.0, "Mn": 13.7, "Sn": 28.9, "I": 46.7}}, "ground_state": {"method": "r²SCAN+U+rVV10", "program": "our DFT code", "energy_above_hull_meV_per_atom": 105, "magnetic_order": "antiferromagnetic"}, "notes_on_the_results": {"notes": ["The remaining notes are on the crystal's structure and ground state.", "The crystal's relaxation began in space group P-1 with 12 atoms in the primitive cell, and didn't keep that symmetry.", "The ground state's band edges weren't searched for again with spin–orbit coupling, so its gap with that may be too wide."]}, "run_times": {"this_property": ["Our DFT code, r²SCAN+U+rVV10 single point with Bader charges (48 atoms, 72 k-points, spin-polarised): 9.4 min on 32 vCPUs (Intel Xeon)."]}}